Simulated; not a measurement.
{"formula": "K5InI6", "space_group": "C2/m", "property": "Bader charges", "method": {"name": "r²SCAN+rVV10, with Bader's analysis of the density", "program": "our DFT code", "known_error": "In our tests on over 100 crystals, our DFT code's and VASP's mean charges of an element differed by 0.01 e in the median, and by about 0.3 e at most, in perchlorates, where our DFT code's match a calculation with all the electrons."}, "notes": ["A Bader charge is not an oxidation state: in a salt it's usually smaller, and in an alloy it also counts how the atoms share the space.", "Our own script averages the atoms' charges, and gives any maximum of the density on a bond between two like atoms of a non-metal or metalloid to those atoms.", "The values leave out spin–orbit coupling.", "The remaining notes are on the crystal's structure and ground state.", "The gap of a halide in r²SCAN+rVV10 is typically 25 to 35% too narrow, by our tests."], "values": {"mean_charges_e": {"K": 0.83, "In": 0.64, "I": -0.79}, "mean_basin_volumes_Å3": {"K": 22.9, "In": 33.4, "I": 60.9}}, "structure": {"cell": {"a": 8.567, "b": 14.836, "c": 8.565, "beta": 109.47}, "sites": [["K", "2a", 0, 0, 0], ["K", "4g", 0, 0.3342, 0], ["K", "4h", 0, 0.1669, 0.5], ["In", "2d", 0, 0.5, 0.5], ["I", "4i", 0.25, 0, 0.7489], ["I", "8j", 0.2498, 0.3336, 0.7499]], "relaxed_in": "r²SCAN+rVV10", "starting_structure": "a calculated one from the Alexandria database"}, "ground_state": {"method": "r²SCAN+rVV10", "program": "our DFT code", "energy_above_hull_meV_per_atom": 14, "magnetic_order": "none"}, "run_times": {"this_property": ["Our DFT code, r²SCAN+rVV10 single point with Bader charges (12 atoms, 100 k-points): 12 s on 16 vCPUs (AMD EPYC)."]}}